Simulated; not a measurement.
{"formula": "Y2CuGe3", "space_group": "Pmm2", "property": "optical response and colour of a metal", "method": {"name": "r²SCAN", "program": "dft", "known_error": "In our tests on 21 metals, its reflectance near 633 nm missed the measured one by 4 percentage points in the median, but by 19 to 28 in copper, TiN and AuAl₂, and in an earlier test by 38 in VN."}, "notes": ["The spectrum is that of independent particles, without local fields or spin–orbit coupling. The free electrons' damping isn't calculated, but taken as 0.1 eV. The transitions between bands are smeared by 0.1 eV, and their lifetimes, which would smooth peaks and dips, are left out.", "A reflectance is a flat surface's at normal incidence, and the colour is that of its mirror reflection in daylight. They and ε are means over polarisations. The film is free-standing and has that mean ε, and the sunlight is AM1.5G. The sphere is far smaller than the wavelength, and a value for a range is a mean over photon energy.", "The lowest plasmon is taken as the first energy at which ε₁ rises through zero with an ε₂ under 2, or under 5 if that zero is sharp. The strongest peak of energy loss can lie far higher. Over 8 eV ε₁ often grazes zero, so the plasmon can be many eV wide, and another zero could have counted. Its energy hasn't been tested against measurement."], "values": {"unscreened_plasma_energy_of_free_electrons_eV": 4.04, "least_unscreened_plasma_energy_over_polarisations_eV": 3.5, "polarisation_of_plasmon_and_onset": "along b", "lowest_plasmon_eV": 15.2, "interband_onset_eV": null, "reflectance_percent": {"450 nm": 48, "550 nm": 52, "633 nm": 56, "650 nm": 55}, "permittivity_at_633_nm": {"ε1": -0.32, "ε2": 23}, "interband_ε2": {"0.5 eV": 25, "0.75 eV": 21, "1 eV": 24, "1.25 eV": 32, "1.5 eV": 23, "2 eV": 22, "3 eV": 14, "5 eV": 8.8}, "plasmonic_quality_−ε1/ε2_at_633_nm": 0.01, "colour_CIELAB": {"L*": 78, "a*": 1, "b*": 4, "C*": 4}, "sunlight_absorbed_by_an_opaque_piece_percent": 45, "daylight_through_a_10_nm_film_percent": 24, "width_of_hyperbolic_range_eV": 0.0, "absorption_of_a_small_sphere_in_water_um2_per_um3": {"400 to 700 nm": 15, "700 to 1350 nm": 5.0}, "mean_interband_ε2_from_800_to_2500_nm": 25}, "structure": {"cell": {"a": 4.065, "b": 4.197, "c": 7.027}, "sites": [["Y", "1a", 0, 0, 0], ["Y", "1b", 0, 0.5, 0.4946], ["Cu", "1c", 0.5, 0, 0.6736], ["Ge", "1c", 0.5, 0, 0.3446], ["Ge", "1d", 0.5, 0.5, 0.1612], ["Ge", "1d", 0.5, 0.5, 0.814]], "relaxed_in": "r²SCAN", "starting_structure": "a calculated one from the Alexandria database"}, "ground_state": {"method": "r²SCAN", "program": "dft", "energy_above_hull_meV_per_atom": 48, "magnetic_order": "none"}, "notes_on_the_results": {"notes": ["The free electrons' plasma energy is 4.04 eV (3.7 along a, 4.8 along b and 3.5 along c). The plasmon is given for light polarised along b, where the crystal conducts best. That polarisation's ε₁ first rises through zero at 0.84 eV, but with an ε₂ of 31 that is too damped to count as a plasmon. The lowest zero that is sharp, or has little loss, is the plasmon at 15.20 eV.", "Up to 8 eV, the mean ε₂ of the transitions between bands has a local peak of 32 at 1.2 eV. For light polarised along b, the ε₂ of the transitions between bands is already over 1 at 0.3 eV, the lowest energy that is looked at, so no onset is given. A clear window, in which it stays under 1 just above the plasmon, is looked for only where the plasmon lies under 5 eV.", "At 633 nm, by axis, ε is 3.4 + 16i along a, −3.5 + 22i along b and −0.92 + 31i along c. Depending on the polarisation, it reflects 47% along a, 59% along b and 61% along c, a contrast of 14 points.", "The absorption of a small sphere of it in water has no strong, clear peak between 0.5 and 5 eV, but rises to 58 μm² per μm³ by 5 eV. The sphere's plasmon needs ε₁ near −3.5 and a small ε₂.", "From 2.73 eV to 4.79 eV, ε₁ is negative for one polarisation and positive for another, and that is the widest of several such stretches. But to count as hyperbolic it has to be larger in size than ε₂ in both, and no such range is 0.05 eV wide. Within that stretch it comes nearest at 4.32 eV, where ε is 2.1 + 8.4i along a, −3.1 + 9.4i along b and −1.8 + 12i along c.", "The remaining notes are on the crystal's structure and ground state.", "Another structure of this formula, one from Alexandria in space group Fmmm, lies 31 meV per atom below the crystal."]}, "run_times": {"this_property": ["r²SCAN single point with independent-particle optics (6 atoms, 486 k-points, 87 bands, k·p interpolation between the k-points): 93 s on 4 vCPUs (AMD EPYC)."]}}